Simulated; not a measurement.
{"formula": "Ca2Zn3InGa4", "space_group": "P-4m2", "property": "electric field gradients and quadrupole couplings", "method": {"name": "r²SCAN", "program": "dft", "known_error": "In our tests on 74 crystals, 83 quadrupole couplings of various elements lay typically 10% from the measured ones, and within 25% four times in five, though small ones can be far off."}, "notes": ["The gradients are for atoms at rest. Vzz is the tensor's principal value of largest size. A coupling is the size of eQVzz/h, for the isotope's tabulated quadrupole moment Q (Stone, IAEA, INDC(NDS)-0833, 2021). A site's number counts its element's sites in the structure's order.", "Spin–orbit coupling is left out, which can move the gradients at and beside In. In our tests it moved some heavy elements' by next to nothing, and Bi's in Bi₂Se₃ by over half."], "caution": "Some of these results are doubtful; see the notes after them.", "structure": {"cell": {"a": 4.187, "c": 11.265}, "sites": [["Ca", "2g", 0, 0.5, 0.2596], ["Zn", "1a", 0, 0, 0], ["Zn", "2g", 0, 0.5, 0.634], ["In", "1b", 0.5, 0.5, 0], ["Ga", "1c", 0.5, 0.5, 0.5], ["Ga", "1d", 0, 0, 0.5], ["Ga", "2g", 0, 0.5, 0.8503]], "relaxed_in": "r²SCAN", "starting_structure": "a calculated one from the Alexandria database"}, "values": {"sites": {"Ca": {"Vzz_1e21_V_per_m2": 1.21, "asymmetry": 0.23, "isotope": "43Ca", "quadrupole_coupling_size_MHz": 1.19, "highest_NQR_line_MHz": 0.255}, "Zn1": {"Vzz_1e21_V_per_m2": -2.41, "asymmetry": 0.0, "isotope": "67Zn", "quadrupole_coupling_size_MHz": 7.12, "highest_NQR_line_MHz": 2.14}, "Zn2": {"Vzz_1e21_V_per_m2": -2.79, "asymmetry": 0.04, "isotope": "67Zn", "quadrupole_coupling_size_MHz": 8.22, "highest_NQR_line_MHz": 2.46}, "In": {"Vzz_1e21_V_per_m2": -5.74, "asymmetry": 0.0, "isotope": "115In", "quadrupole_coupling_size_MHz": 107, "highest_NQR_line_MHz": 17.9}, "Ga1": {"Vzz_1e21_V_per_m2": -6.03, "asymmetry": 0.0, "Vzz_axis": "along c", "isotope": "69Ga", "quadrupole_coupling_size_MHz": 24.9, "highest_NQR_line_MHz": 12.5}, "Ga2": {"Vzz_1e21_V_per_m2": -6.13, "asymmetry": 0.0, "Vzz_axis": "along c", "isotope": "69Ga", "quadrupole_coupling_size_MHz": 25.3, "highest_NQR_line_MHz": 12.7}, "Ga3": {"Vzz_1e21_V_per_m2": -4.71, "asymmetry": 0.18, "Vzz_axis": "along c (towards a neighbouring Zn)", "isotope": "69Ga", "quadrupole_coupling_size_MHz": 19.5, "highest_NQR_line_MHz": 9.79}}}, "ground_state": {"method": "r²SCAN", "program": "dft", "energy_above_hull_meV_per_atom": 29, "magnetic_order": "none"}, "notes_on_the_results": {"notes": ["By Löwdin's projections, Ga1's p orbital along the axis of Vzz holds 1.10 electrons, and the two across it 0.78 each on average; Ga2's p orbital along the axis of Vzz holds 1.10 electrons, and the two across it 0.78 each on average; Ga3's p orbital along the axis of Vzz holds 1.03 electrons, and the two across it 0.91 each on average. These counts move charge from anions to cations, so they compare only between sites with like neighbours, and to about 0.03 electron. In our tests such counts followed large changes of a gradient, but not always those of about 10%.", "At Ca, Zn1, Zn2 and In, a coarser mesh of k-points may change the gradient by up to a quarter, or by 0.04 × 10²¹ V/m² where it is small."]}, "run_times": {"this_property": ["r²SCAN single point with electric field gradients, 2 runs (10 atoms): 17 s (968 k-points) and 24 s (1,960 k-points) on 16 vCPUs (AMD EPYC).", "r²SCAN single point (10 atoms, 432 k-points): 31 s on 4 vCPUs (AMD EPYC).", "Together these used 13 vCPU-minutes."]}}